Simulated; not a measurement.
{"formula": "Ba3Sc2WO9", "space_group": "P-3m1", "property": "phonon spectrum", "method": {"name": "harmonic phonons by finite displacements in r²SCAN", "program": "The DFT code for the forces and phonopy 4.13 for the interpolation, with our own scripts for the force constants and sums", "known_error": "In our tests of r²SCAN on insulators without moments, the highest optical frequency at Γ, without any longitudinal shift, was typically 1.3% from the measured one (91 crystals) and the entropy at 298 K 1.2% (62), with nine in ten within about 6 and 4%, but one soft polar mode was 30% too low."}, "notes": ["The force constants are from frozen waves at 4 distinct wavevectors, on a superlattice that is at least 11 Å across.", "The LO–TO splitting is from Born charges and ε∞ found by perturbation theory with r²SCAN.", "The sums over the modes are given whether or not the crystal survives to each temperature, and leave out anharmonicity and thermal expansion.", "An instability between the calculated wavevectors could be missed, as could a weak one to a uniform strain.", "The Debye temperature is that of a Debye spectrum with the same mean frequency, and can lie far from the usual one, which rests on the sound waves.", "The dispersion's lines are in the reciprocal axes of the conventional cell, and run from Γ up to the wave that doubles the primitive cell. A point with * is interpolated, which is least sure for the lowest branches, and can make a real mode imaginary. At ζ = 0 the longitudinal modes have their shift for that direction.", "The values leave out spin–orbit coupling.", "The remaining notes are on the crystal's structure and ground state.", "The gap in r²SCAN is typically 20 to 30% too narrow, by our tests."], "values": {"has_imaginary_modes": false, "highest_frequency_cm-1": 819, "optical_frequencies_at_gamma_cm-1": [97, 99, 99, 102, 104, 104, 123, 123, 126, 143, 150, 150, 155, 156, 156, 228, 228, 240, 246, 246, 250, 262, 288, 288, 332, 332, 349, 356, 356, 414, 422, 422, 448, 519, 519, 550, 550, 553, 572, 572, 771, 816], "frequencies_at_zone_boundary_cm-1": {"A": [69, 69, 70, 70, 97, 100, 100, 100, 112, 112, 113, 116, 128, 128, 143, 167, 167, 191, 204, 245, 252, 252, 262, 262, 296, 296, 317, 317, 346, 346, 348, 411, 424, 424, 433, 460, 519, 519, 553, 553, 569, 569, 718, 756, 819], "M": [80, 84, 87, 88, 91, 91, 94, 104, 111, 129, 132, 144, 152, 173, 186, 189, 191, 219, 231, 246, 252, 254, 275, 276, 277, 282, 311, 324, 343, 369, 388, 388, 403, 435, 452, 466, 518, 521, 542, 544, 572, 574, 733, 747, 807], "L": [85, 89, 90, 91, 92, 94, 97, 105, 126, 128, 139, 146, 156, 160, 183, 188, 198, 198, 245, 246, 254, 263, 266, 271, 275, 287, 290, 327, 348, 356, 357, 405, 406, 425, 456, 463, 515, 537, 545, 549, 562, 576, 713, 752, 808]}, "dispersion_cm-1": {"(ζ, 0, 0)": {"ζ = 0": [0, 0, 0, 97, 99, 100, 102, 104, 104, 123, 126, 139, 143, 150, 155, 156, 156, 156, 228, 239, 240, 246, 250, 262, 280, 288, 332, 332, 349, 356, 356, 414, 418, 422, 422, 448, 519, 536, 550, 553, 572, 572, 709, 771, 816], "ζ = 1/4*": [54, 54, 90, 92, 94, 96, 99, 102, 105, 127, 134, 135, 141, 167, 168, 175, 192, 192, 219, 236, 246, 247, 263, 269, 285, 287, 308, 313, 359, 364, 372, 395, 416, 428, 446, 450, 519, 534, 547, 548, 569, 573, 718, 761, 812], "ζ = 1/2": [80, 84, 87, 88, 91, 91, 94, 104, 111, 129, 132, 144, 152, 173, 186, 189, 191, 219, 231, 246, 252, 254, 275, 276, 277, 282, 311, 324, 343, 369, 388, 388, 403, 435, 452, 466, 518, 521, 542, 544, 572, 574, 733, 747, 807]}, "(ζ, ζ, 0)": {"ζ = 0": [0, 0, 0, 97, 99, 100, 102, 104, 104, 123, 126, 139, 143, 150, 155, 156, 156, 156, 228, 239, 240, 246, 250, 262, 280, 288, 332, 332, 349, 356, 356, 414, 418, 422, 422, 448, 519, 536, 550, 553, 572, 572, 709, 771, 816], "ζ = 1/3*": [80, 86, 86, 89, 89, 89, 102, 102, 111, 142, 142, 146, 162, 166, 166, 202, 202, 207, 243, 243, 251, 258, 258, 260, 303, 303, 309, 357, 357, 357, 375, 375, 383, 451, 451, 461, 509, 534, 534, 534, 575, 575, 742, 742, 806], "ζ = 1/2": [80, 84, 87, 88, 91, 91, 94, 104, 111, 129, 132, 144, 152, 173, 186, 189, 191, 219, 231, 246, 252, 254, 275, 276, 277, 282, 311, 324, 343, 369, 388, 388, 403, 435, 452, 466, 518, 521, 542, 544, 572, 574, 733, 747, 807]}, "(0, 0, ζ)": {"ζ = 0": [0, 0, 0, 97, 99, 99, 102, 104, 104, 123, 123, 143, 150, 150, 151, 155, 156, 156, 228, 228, 241, 246, 246, 250, 288, 288, 332, 332, 349, 356, 356, 411, 422, 422, 438, 448, 519, 519, 550, 550, 572, 572, 708, 772, 816], "ζ = 1/4*": [40, 40, 70, 89, 89, 99, 108, 109, 109, 116, 121, 121, 125, 125, 148, 166, 166, 179, 226, 237, 237, 248, 261, 261, 281, 281, 334, 334, 347, 347, 349, 412, 423, 423, 433, 455, 519, 519, 551, 551, 571, 571, 712, 765, 818], "ζ = 1/2": [69, 69, 70, 70, 97, 100, 100, 100, 112, 112, 113, 116, 128, 128, 143, 167, 167, 191, 204, 245, 252, 252, 262, 262, 296, 296, 317, 317, 346, 346, 348, 411, 424, 424, 433, 460, 519, 519, 553, 553, 569, 569, 718, 756, 819]}}, "density_of_states": {"bin_width_cm-1": 50, "percent_of_modes": [0, 13, 15, 9, 9, 12, 7, 6, 6, 3, 8, 6, 0, 0, 3, 1, 2]}, "mean_frequency_cm-1": 306, "mean_frequency_by_element_cm-1": {"Ba": 104, "Sc": 293, "W": 195, "O": 389}, "debye_temperature_of_the_mean_frequency_K": 588, "widest_gap_cm-1": 132, "branch_groups": [{"branches": 36, "range_cm-1": [0, 466], "kinetic_energy_percent": {"O": 51, "Ba": 25, "Sc": 16}}, {"branches": 6, "range_cm-1": [509, 576], "kinetic_energy_percent": {"O": 95}}, {"branches": 2, "range_cm-1": [708, 772], "kinetic_energy_percent": {"O": 93}}, {"branches": 1, "range_cm-1": [805, 819], "kinetic_energy_percent": {"O": 100}}], "zero_point_energy_meV_per_atom": 57.0, "vibrational_free_energy_meV_per_atom": {"50 K": 57, "100 K": 55, "200 K": 43, "298 K": 23, "600 K": -76, "1000 K": -265}, "vibrational_entropy_J_per_K_mol_atoms": {"50 K": 1.8, "100 K": 6.5, "200 K": 15.8, "298 K": 23.3, "600 K": 38.8, "1000 K": 51.0}, "isochoric_heat_capacity_J_per_K_mol_atoms": {"50 K": 4.1, "100 K": 9.9, "200 K": 16.9, "298 K": 20.2, "600 K": 23.5, "1000 K": 24.4}, "isochoric_specific_heat_at_298_K_J_per_g_K": 0.366, "mean_on_site_force_constant_N_per_m": {"Ba": 104, "Sc": 260, "W": 589, "O": 176}, "rms_displacement_along_one_axis_at_298_K_Å": {"Ba": 0.078, "Sc": 0.062, "W": 0.052, "O": 0.088}, "rms_displacement_along_one_axis_at_0_K_Å": {"Ba": 0.036, "Sc": 0.039, "W": 0.025, "O": 0.06}, "rms_displacement_by_axis_at_298_K_Å": {"Ba": {"c": 0.078, "perpendicular to c": 0.079}, "Sc": {"c": 0.061, "perpendicular to c": 0.062}, "W": {"c": 0.051, "perpendicular to c": 0.052}, "O": {"c": 0.088, "perpendicular to c": 0.087}}}, "structure": {"cell": {"a": 5.823, "c": 7.149}, "sites": [["Ba", "1a", 0, 0, 0], ["Ba", "2d", "1/3", "2/3", 0.3243], ["Sc", "2d", "1/3", "2/3", 0.8431], ["W", "1b", 0, 0, 0.5], ["O", "3e", 0.5, 0, 0], ["O", "6i", 0.157, 0.843, 0.6546]], "relaxed_in": "r²SCAN", "starting_structure": "a calculated one, made by putting other elements into a structure from the Materials Project or the Crystallography Open Database and relaxing it with the learned potential PET-OMat"}, "ground_state": {"method": "r²SCAN", "program": "dft", "energy_above_hull_meV_per_atom": 0, "magnetic_order": "none"}, "notes_on_the_results": {"notes": ["The optical frequencies at Γ are without the shift of the longitudinal modes, which takes none above the highest.", "The zone's boundary is listed only where a wave doubles the cell. The softest mode there has 62% of its kinetic energy on Ba and 26% on W, and moves the atoms mostly perpendicular to c. Ba moves furthest."]}, "run_times": {"this_property": ["r²SCAN single point (15 atoms, 144 k-points): 16 s on 4 vCPUs (AMD EPYC).", "r²SCAN single point, 56 runs: from 11 s (15 atoms, 144 k-points) to 34 s (30 atoms, 72 k-points) on 16 vCPUs (AMD EPYC), summing to 20 min.", "r²SCAN DFPT permittivity and Born charges with their ground state (15 atoms, 100 k-points, further k-points of its own for the field's response): 13 s on 16 vCPUs (AMD EPYC).", "phonopy, phonon spectrum and thermal properties from given force constants (15 atoms): 4 s on 4 vCPUs (AMD EPYC).", "phonopy, phonon density of states from given force constants (15 atoms): 3 s on 4 vCPUs (AMD EPYC).", "phonopy, phonon dispersion from given force constants (15 atoms): 2 s on 4 vCPUs (AMD EPYC).", "Together these used 5.5 vCPU-hours."]}}